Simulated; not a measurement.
{"formula": "KYSe2", "space_group": "R-3m", "property": "band gap", "method": {"name": "HSE06, without phonons or spin–orbit coupling, but for the values that name the coupling", "program": "dft", "known_error": "In our tests on 150 semiconductors to which it gave 1 to 4 eV, HSE06 missed the measured gap by 0.3 eV on average, and was up to about 1 eV too narrow in ionic ones."}, "notes": ["The change that spin–orbit coupling makes to the gap is from HSE06 made self-consistent with it.", "In our tests on 16 gaps under 4 eV, HSE06 with the coupling was 0.2 eV narrower than measured on average, and it can be 1 eV narrower in an ionic crystal.", "Coordinates of k are in the reciprocal axes of the conventional cell."], "values": {"band_gap_eV": 2.77, "gap_type": "indirect", "valence_top_at": "Γ", "conduction_bottom_at": "zone-boundary point k = (0, 0.5, 1)", "least_direct_gap_eV": 3.67, "least_direct_gap_at": "zone-boundary point k = (0, 0.5, 1)", "band_gap_with_spin_orbit_eV": 2.62, "least_direct_gap_with_spin_orbit_eV": 3.57}, "structure": {"cell": {"a": 4.178, "c": 22.655}, "sites": [["K", "3a", 0, 0, 0], ["Y", "3b", 0, 0, 0.5], ["Se", "6c", 0, 0, 0.236]], "relaxed_in": "r²SCAN+rVV10", "starting_structure": "a calculated one, made by putting other elements into a structure from the Materials Project or the Crystallography Open Database and relaxing it with the learned potential PET-OMat"}, "ground_state": {"method": "r²SCAN+rVV10", "program": "dft", "energy_above_hull_meV_per_atom": 0, "band_gap_eV": 2.28, "magnetic_order": "none"}, "run_times": {"this_property": ["HSE06 single point with band energies (4 atoms, 100 k-points, bands at 2 k-points): 18 s on 16 vCPUs (Intel Xeon).", "r²SCAN+SOC single point with band energies (4 atoms, 50 k-points, with a search for the band edges over many further k-points): 4 s on 16 vCPUs (Intel Xeon).", "HSE06+SOC single point (4 atoms, 100 k-points): 83 s on 16 vCPUs (Intel Xeon).", "r²SCAN single point, 2 runs (4 atoms): 3 s (100 k-points) and 7 s (392 k-points) on 4 vCPUs (Intel Xeon).", "r²SCAN single point with band energies, 2 runs (4 atoms, 100 k-points): 6 s (bands at 68 k-points) and 6 s (bands at 8 k-points) on 4 vCPUs (Intel Xeon).", "Together these used 29 vCPU-minutes."]}}